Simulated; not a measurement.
{"formula": "Ti2PtAl", "space_group": "P4/mmm", "property": "magnetic moments under pressure", "method": {"name": "r²SCAN, from cells of slightly less and more volume with the shape and atoms relaxed, at 0 K", "program": "dft", "known_error": "In our tests of r²SCAN on three strongly magnetic metals, the net moment's fall with pressure was within 12% of the measured one in two of them, but three times too small in YFe₂, and in 29 crystals whose d ln m/d ln V was 1 or more, another meta-GGA found no magnetic order in half, and typically differed by a factor of two in the rest."}, "notes": ["The values leave out spin–orbit coupling.", "The remaining notes are on the crystal's structure and ground state.", "r²SCAN can give a metal moments that are too large, or that the real one lacks, and can choose the wrong order."], "values": {"log_moment_slope_with_log_volume": 0.93, "hydrostatic_bulk_modulus_GPa": 160}, "structure": {"cell": {"a": 3.882, "c": 4.138}, "sites": [["Ti", "2e", 0, 0.5, 0.5], ["Pt", "1a", 0, 0, 0], ["Al", "1c", 0.5, 0.5, 0]], "relaxed_in": "r²SCAN", "starting_structure": "a calculated one from the Alexandria database"}, "ground_state": {"method": "r²SCAN", "program": "dft", "energy_above_hull_meV_per_atom": 10, "magnetic_order": "antiferromagnetic"}, "notes_on_the_results": {"notes": ["With 2% less and more volume (steps of 0.02 in ln V), and the shape and atoms relaxed, in the same magnetic order, the pressure changes by +3.32 and −3.06 GPa, which is a bulk modulus of 160 GPa. Each 1% of volume changes a by 0.36% and c by 0.28%.", "The integral of the spin density's size, which is 0.43 μB per atom, changes by −1.88% when squeezed and by +1.84% when stretched, so d ln m/d ln V is 0.93."]}, "run_times": {"this_property": ["r²SCAN relaxation in a fixed cell, 7 runs (8 atoms, 648 k-points, spin-polarised, 1 step): 11 to 15 s each on 16 vCPUs (AMD EPYC), summing to 92 s."]}}